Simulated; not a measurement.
{"material": "amorphous Al₅₈Si₃₆Zr₆ oxide", "family": "silicate glasses and oxynitrides", "design": {"base": "Al", "second": "Si", "second_percent": 36, "third": "Zr", "third_percent": 6, "fourth": null, "fourth_percent": 0, "nitrogen": 0}, "nominal_atomic_percent": {"Al": 21.4, "O": 63.1, "Si": 13.28, "Zr": 2.21}, "method": "One cell of this glass, which learned potentials quenched from the melt and DFT then relaxed. One cell's values scatter about the glass's. Springs kept the hot anions from pairing. So fast a quench leaves more disorder than a real glass has, and the composition may really crystallise or unmix. VASP then calculated the cells in r²SCAN+rVV10 at one k-point, without spin. A cell counts as relaxed if no force is over 0.15 eV/Å. A learned potential proposes how the ions follow a strain or a field, and directions in which it slides are pinned. That can leave one cell's modulus a fifth too high. The moduli are Voigt's averages, an upper bound. Neighbours are counted within 1.32 times the cation's usual distance to its three nearest anions, and their means are over the cations. The mean bond length averages each kind of bond's median. The formation energy is from the elements' crystals and molecules, whose runs had their own cutoff and k-meshes, with no correction. The electrons' responses are plain r²SCAN's. The spectrum is of independent electrons on a finer mesh, with the empty bands raised by HSE06's shift. Tauc's line is fitted where α is 30,000 to 200,000 per cm, and no gap is given where it ends well below the cells' lowest transitions. The index is at 633 nm, from ε∞ in a finite field, with that spectrum's dispersion.", "check_against_measurements": {"summary": "Against measurements on dense films and bulk glasses of oxides and oxynitrides, this method's mean error, and its root-mean-square error in a change, were: density 1% low and 5% (45 cases); Young's modulus 18% low and 21% (29 cases); index 1% high and 3% (34 cases); dielectric constant κ 3% low and 37% (76 cases); Tauc gap 13% low and 23% (31 cases, and 1 with no value). Over amorphous materials of all sorts, they were 1% high and 2% for 50 bond lengths, and 1% high and 13% for 53 coordination numbers. No formation energy or thermal conductivity was compared.", "properties": {"density": {"bar": "met", "least_change_taken_as_resolved": "12%"}, "Young's modulus": {"bar": "missed, with an error in a change of 21% (23% among films), against a bar of 11% and 64% for predicting no change", "least_change_taken_as_resolved": "26%"}, "refractive index": {"bar": "missed, with an error in a change of 4.1% among films, against a bar of 3.5% and 19% for predicting no change", "least_change_taken_as_resolved": "7%"}, "dielectric constant κ": {"bar": "missed, with an error in a change of 37% (45% among films), against a bar of 15% and 90% for predicting no change", "least_change_taken_as_resolved": "57%"}, "Tauc gap": {"bar": "missed, with an error in a change of 23%, against a bar of 9% and 39% for predicting no change", "least_change_taken_as_resolved": "26%"}, "mean bond length": {"bar": "missed, with an error in a change of 2.7% among films, against a bar of 2% and 22% for predicting no change", "least_change_taken_as_resolved": "4%"}, "mean coordination number": {"bar": "missed, with an error in a change of 13% (15% among films), against a bar of 10% and 69% for predicting no change", "least_change_taken_as_resolved": "17%"}}}, "atoms_in_the_cell": {"Al": 20, "O": 62, "Si": 13, "Zr": 3}, "density_g_per_cm3": 3.087, "youngs_modulus_gpa": 127.924, "mean_coordination": 4.556, "mean_bond_length_angstrom": 1.792, "formation_energy_ev_per_atom": -3.131, "static_dielectric_constant": 8.053, "refractive_index": 1.655, "tauc_gap_ev": 5.184, "bulk_modulus_gpa": 83.573, "shear_modulus_gpa": 51.38, "electronic_dielectric_constant": 2.697, "hse06_gap_between_levels_at_gamma_ev": 5.507, "failures": [], "structure_from_the_learned_potential": {"cubic_cell_side_angstrom": 10.537, "positions_angstrom": {"Al": [[1.72, 0.499, 2.515], [3.787, 5.598, 3.593], [2.61, 6.348, 7.972], [7.74, 5.704, 2.671], [8.557, 5.015, 5.481], [9.473, 7.041, 0.267], [7.834, 6.133, 8.729], [6.395, 8.252, 9.706], [5.216, 1.468, 0.118], [10.477, 10.348, 10.455], [6.152, 1.27, 6.27], [1.633, 5.268, 10.485], [9.846, 2.381, 1.991], [9.465, 3.949, 9.528], [3.991, 6.646, 0.46], [6.345, 6.909, 6.644], [8.098, 2.59, 4.261], [5.31, 0.395, 3.601], [10.103, 8.914, 4.124], [7.418, 2.874, 0.993]], "O": [[0.924, 6.654, 7.605], [5.42, 0.544, 1.693], [6.391, 9.934, 9.451], [2.151, 4.961, 3.249], [8.897, 4.75, 3.637], [3.695, 7.316, 7.028], [6.889, 6.786, 3.661], [0.823, 4.182, 9.369], [1.311, 10.364, 9.387], [6.248, 7.08, 8.379], [9.072, 6.497, 1.902], [5.079, 8.02, 0.326], [1.909, 9.638, 1.446], [7.028, 1.634, 10.292], [8.857, 3.272, 5.895], [2.245, 2.185, 2.652], [2.845, 9.226, 5.443], [0.17, 0.941, 1.368], [4.893, 2.484, 9.204], [3.295, 0.126, 7.602], [7.238, 4.443, 8.957], [9.411, 5.721, 9.542], [10.138, 1.058, 6.282], [1.864, 6.818, 5.226], [2.991, 4.56, 7.892], [8.102, 2.313, 2.516], [5.454, 2.986, 1.181], [2.887, 7.558, 1.56], [4.389, 4.151, 4.337], [0.354, 3.881, 2.066], [6.814, 1.342, 4.605], [7.204, 0.959, 7.604], [4.96, 5.247, 10.21], [3.472, 0.013, 3.127], [6.519, 8.322, 5.693], [3.74, 0.372, 10.297], [7.988, 6.06, 6.826], [4.693, 0.538, 5.456], [6.98, 4.119, 4.706], [2.659, 4.164, 0.838], [7.938, 7.521, 10.068], [9.091, 3.183, 0.488], [10.141, 2.14, 3.946], [2.047, 1.217, 5.431], [9.352, 2.641, 8.405], [5.455, 5.367, 6.465], [8.999, 0.037, 9.568], [0.581, 10.384, 3.892], [0.551, 7.858, 2.996], [0.771, 6.381, 1.005], [0.796, 3.326, 6.894], [2.711, 6.459, 9.726], [10.361, 8.392, 5.763], [2.295, 2.148, 8.805], [5.798, 9.243, 3.334], [4.164, 7.091, 4.36], [7.006, 4.745, 1.407], [5.484, 2.918, 6.539], [4.588, 5.637, 2.001], [8.415, 8.952, 3.824], [10.176, 5.836, 5.277], [10.497, 8.557, 0.462]], "Si": [[0.487, 6.985, 6.102], [3.228, 7.669, 5.515], [5.409, 4.583, 1.083], [7.531, 0.517, 9.144], [5.531, 4.122, 5.424], [1.273, 8.062, 1.477], [1.981, 3.667, 2.209], [0.483, 1.135, 4.917], [2.65, 0.584, 9.03], [1.77, 3.502, 8.18], [9.881, 2.532, 6.934], [3.179, 0.162, 5.984], [6.924, 8.355, 4.116]], "Zr": [[4.068, 9.546, 1.473], [0.089, 5.731, 3.112], [5.347, 4.104, 8.402]]}}, "structure_relaxed_by_dft": {"cubic_cell_side_angstrom": 10.53, "positions_angstrom": {"Al": [[1.725, 0.496, 2.509], [3.781, 5.598, 3.592], [2.606, 6.343, 7.971], [7.733, 5.688, 2.679], [8.546, 5.014, 5.473], [9.462, 7.041, 0.276], [7.834, 6.15, 8.723], [6.383, 8.249, 9.705], [5.216, 1.458, 0.103], [10.474, 10.331, 10.448], [6.156, 1.266, 6.259], [1.614, 5.264, 10.475], [9.841, 2.373, 1.974], [9.415, 3.961, 9.509], [3.982, 6.637, 0.463], [6.331, 6.908, 6.639], [8.109, 2.6, 4.247], [5.318, 0.406, 3.596], [10.102, 8.913, 4.129], [7.415, 2.868, 0.985]], "O": [[0.92, 6.638, 7.605], [5.421, 0.544, 1.685], [6.382, 9.93, 9.445], [2.148, 4.961, 3.247], [8.895, 4.726, 3.631], [3.696, 7.314, 7.033], [6.882, 6.775, 3.668], [0.809, 4.181, 9.358], [1.311, 10.334, 9.372], [6.237, 7.078, 8.375], [9.057, 6.486, 1.907], [5.07, 8.01, 0.326], [1.923, 9.62, 1.453], [7.029, 1.636, 10.276], [8.852, 3.275, 5.888], [2.237, 2.181, 2.655], [2.842, 9.222, 5.438], [0.176, 0.931, 1.36], [4.896, 2.478, 9.178], [3.303, 0.131, 7.595], [7.26, 4.442, 8.966], [9.411, 5.736, 9.533], [10.132, 1.057, 6.272], [1.864, 6.81, 5.228], [2.996, 4.556, 7.893], [8.101, 2.305, 2.505], [5.446, 2.975, 1.166], [2.882, 7.527, 1.576], [4.38, 4.143, 4.33], [0.35, 3.876, 2.068], [6.811, 1.352, 4.589], [7.209, 0.944, 7.587], [4.962, 5.245, 10.201], [3.48, 0.027, 3.127], [6.51, 8.326, 5.694], [3.736, 0.374, 10.286], [7.974, 6.06, 6.82], [4.699, 0.537, 5.448], [6.976, 4.125, 4.702], [2.65, 4.166, 0.834], [7.921, 7.516, 10.075], [9.087, 3.189, 0.483], [10.131, 2.143, 3.939], [2.052, 1.224, 5.427], [9.345, 2.64, 8.397], [5.445, 5.363, 6.466], [8.999, 0.035, 9.564], [0.584, 10.382, 3.886], [0.549, 7.854, 3.006], [0.758, 6.377, 1.005], [0.801, 3.33, 6.879], [2.705, 6.451, 9.726], [10.365, 8.403, 5.769], [2.278, 2.142, 8.805], [5.792, 9.238, 3.329], [4.169, 7.084, 4.365], [6.997, 4.729, 1.417], [5.49, 2.911, 6.532], [4.583, 5.627, 2.004], [8.412, 8.941, 3.823], [10.154, 5.847, 5.271], [10.489, 8.553, 0.472]], "Si": [[0.484, 6.986, 6.103], [3.229, 7.667, 5.517], [5.399, 4.572, 1.084], [7.532, 0.515, 9.134], [5.525, 4.117, 5.42], [1.272, 8.049, 1.487], [1.977, 3.664, 2.211], [0.488, 1.144, 4.909], [2.647, 0.578, 9.022], [1.763, 3.502, 8.179], [9.877, 2.533, 6.925], [3.185, 0.166, 5.974], [6.917, 8.351, 4.114]], "Zr": [[4.073, 9.535, 1.482], [0.088, 5.726, 3.114], [5.349, 4.11, 8.398]]}}, "run_times": ["melt and quench on the learned potential PET-MAD-S 1.6 (with VASP's single points, to correct its pressure), 6 runs (98 to 103 atoms): 4,995 to 6,305 s each on 4 vCPUs (AMD EPYC).", "r²SCAN+rVV10 relaxation in VASP, 6 runs (98 to 103 atoms): 166 to 470 s each on 16 vCPUs (AMD EPYC, Intel Xeon).", "r²SCAN response to a field in VASP, 4 runs (98 to 103 atoms): 455 to 1,171 s each on 16 vCPUs (AMD EPYC, Intel Xeon).", "r²SCAN response to a field in VASP (again, by damped steps, as the Born charges had missed their sum rule) (103 atoms): 1,535 s on 16 vCPUs (AMD EPYC).", "r²SCAN+rVV10 force constants in VASP, 4 runs (98 to 103 atoms): 218 to 701 s each on 16 vCPUs (AMD EPYC).", "r²SCAN+rVV10 elastic constants in VASP, 6 runs (98 to 103 atoms): 339 to 706 s each on 16 vCPUs (AMD EPYC, Intel Xeon).", "HSE06 levels in VASP, 4 runs (98 to 103 atoms): 73 to 135 s each on 16 vCPUs (AMD EPYC, Intel Xeon).", "r²SCAN optical spectrum in VASP, 4 runs (98 to 103 atoms): 193 to 466 s each on 16 vCPUs (AMD EPYC, Intel Xeon)."]}